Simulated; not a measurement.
{"material": "amorphous Al₀.₇Sc₀.₃O₁.₂₉N₀.₁₄ on GaN", "family": "amorphous insulators on GaN and silicon carbide", "design": {"channel": "GaN", "host": "Al", "guest": "Sc", "share": 0.3, "nitrogen": 0.1}, "what": "one cell of amorphous Al₀.₇Sc₀.₃O₁.₂₉N₀.₁₄", "formula": "Al34Sc15N7O63", "method": "Quenched from the melt with the learned potential PET-MAD, which also gave the vibrations, and relaxed with its cell in r²SCAN (our DFT code). The gap with vibrations is from one snapshot, so its difference from the gap at rest is noisy. A gap is at Γ. It passes over one filled level for every 20 anions, and up to as many empty ones that are spread over fewer than ten atoms. Our DFT code is version 0.2.0, and VASP is version 6.6.1, in our patched build r10. PET-MAD gives forces in two ways, as the gradient of its energy and by a quicker direct prediction, which needn't agree with it. This cell was quenched with the gradient, and the glasses in the method's own check against measurements with the direct forces. The optical permittivity is from r²SCAN in VASP.", "check_against_measurements": {"summary": "Barriers for holes were compared with 18 photoemission values from three groups, mostly of simple oxides on GaN. A change of insulator within one group's values was 0.63 eV off, against 1.03 eV for predicting no change, but among the metal oxides alone it was hardly better than predicting no change. Barriers for electrons failed the same check (1.6 eV off, no better than no change), and oxynitrides, the interface's own dipole and the other properties are unchecked.", "properties": {"barrier for holes": {"bar": "missed, with an error in a change of 0.63 eV, where 0.5 was allowed and predicting no change gives 1.03", "least_change_taken_as_resolved": "0.65 eV"}}, "failed": {"barrier for electrons": "an error in a change of 1.63 eV, against a bar of 0.50 and 1.60 for predicting no change"}}, "known_limit": "Against 12 measured cases on GaN and SiC, ten of this method's conduction edges were within about 0.8 eV, as often high as low. MgO's was about 3 eV too low, and that of an oxide of Al and Ti 1.5 eV too high. So a change in the barrier for electrons between insulators was no better than predicting none.", "caveats": ["By our own rule, a cell is partly crystallised if its cations' strongest Bragg peak is over half a perfect crystal's. Glassy ones have 0.15 to 0.4 of it, and some lie between.", "The hybrid's gaps of these glasses can miss those of real films by about 2 eV either way. Silica's is 9.9 eV against a measured 8.9 (Afanas'ev and Stesmans, 2000), and MgO's barriers on GaN are 2.3 eV for holes and 0.1 for electrons, against a measured 1.2 and 2.8 (Supardan and colleagues, 2019)."], "quench_ps": 14.1, "partly_crystallised": false, "density_g_cm3": 3.333, "optical_permittivity_zz": 3.423, "gap_ev": {"r2scan": 3.847, "hse06": 4.791, "dielectric_dependent_pbe0": 5.897, "dielectric_dependent_pbe0_with_vibrations": 5.875}, "cations": {"Al": {"anions_around": 4.5, "median_bond_angstrom": 1.832}, "Sc": {"anions_around": 6.067, "median_bond_angstrom": 2.147}}, "largest_force_left_ev_angstrom": 0.045, "structure_from_learned_potential": {"lattice_angstrom": [[11.068, 0.0, 0.0], [0.0, 11.068, 0.0], [0.0, 0.0, 11.068]], "sites_fractional": [["O", 0.031, 0.413, 0.6569], ["O", 0.0806, 0.9882, 0.6875], ["Sc", 0.2656, 0.0152, 0.8022], ["O", 0.9475, 0.1681, 0.6526], ["Al", 0.4189, 0.7455, 0.6933], ["Al", 0.8476, 0.1355, 0.2279], ["Al", 0.686, 0.8204, 0.9403], ["Al", 0.94, 0.538, 0.3874], ["O", 0.2183, 0.6436, 0.9458], ["Sc", 0.26, 0.8873, 0.5416], ["O", 0.3997, 0.456, 0.9348], ["Al", 0.0358, 0.9745, 0.3346], ["Sc", 0.9669, 0.6021, 0.6968], ["O", 0.604, 0.9576, 0.9659], ["Al", 0.4595, 0.1307, 0.6051], ["Sc", 0.2455, 0.173, 0.3988], ["Al", 0.6942, 0.4691, 0.3216], ["O", 0.1272, 0.7796, 0.4527], ["O", 0.6336, 0.6205, 0.2932], ["Al", 0.6492, 0.982, 0.7402], ["O", 0.7591, 0.8182, 0.0811], ["Al", 0.3939, 0.4086, 0.09], ["O", 0.0064, 0.7141, 0.8414], ["Al", 0.2844, 0.5128, 0.8147], ["O", 0.9947, 0.6139, 0.5236], ["O", 0.8207, 0.5497, 0.0268], ["Al", 0.753, 0.5437, 0.8731], ["Sc", 0.955, 0.879, 0.7843], ["O", 0.4621, 0.6653, 0.0415], ["O", 0.1706, 0.168, 0.8342], ["O", 0.6351, 0.3327, 0.3667], ["O", 0.2893, 0.8371, 0.7437], ["O", 0.1486, 0.4266, 0.8764], ["Al", 0.2989, 0.1145, 0.0981], ["O", 0.8931, 0.7808, 0.6359], ["O", 0.5891, 0.1466, 0.1567], ["O", 0.6152, 0.4581, 0.8507], ["O", 0.6513, 0.6727, 0.9023], ["O", 0.8791, 0.2877, 0.2256], ["Al", 0.7721, 0.981, 0.4693], ["Al", 0.4967, 0.3472, 0.807], ["Al", 0.7069, 0.4805, 0.5977], ["Sc", 0.0365, 0.5606, 0.9755], ["Sc", 0.1958, 0.6066, 0.5266], ["N", 0.5485, 0.2634, 0.6646], ["O", 0.7694, 0.541, 0.4584], ["O", 0.018, 0.4009, 0.0667], ["O", 0.5477, 0.4002, 0.1331], ["Al", 0.7074, 0.2093, 0.6767], ["N", 0.6956, 0.8271, 0.4779], ["Al", 0.7298, 0.691, 0.4002], ["Al", 0.3025, 0.6549, 0.0799], ["Sc", 0.4845, 0.6921, 0.2146], ["O", 0.337, 0.065, 0.2459], ["O", 0.9939, 0.1185, 0.2863], ["O", 0.8362, 0.505, 0.2448], ["O", 0.3162, 0.055, 0.6186], ["O", 0.5243, 0.2373, 0.9318], ["Al", 0.7218, 0.7627, 0.658], ["Al", 0.1763, 0.75, 0.8314], ["O", 0.4059, 0.2274, 0.457], ["Sc", 0.1396, 0.2777, 0.9985], ["O", 0.1315, 0.8935, 0.903], ["Al", 0.0255, 0.1237, 0.787], ["O", 0.3094, 0.2724, 0.0773], ["O", 0.7898, 0.3402, 0.6225], ["O", 0.2903, 0.469, 0.4511], ["O", 0.4009, 0.8843, 0.4238], ["O", 0.0752, 0.2118, 0.4836], ["Al", 0.0123, 0.3773, 0.8057], ["O", 0.5317, 0.8749, 0.2229], ["N", 0.9355, 0.9529, 0.4662], ["O", 0.1633, 0.0104, 0.4324], ["Al", 0.5403, 0.8883, 0.5068], ["Al", 0.6117, 0.2772, 0.0616], ["O", 0.7597, 0.6016, 0.6988], ["O", 0.9081, 0.4919, 0.8372], ["Al", 0.5131, 0.582, 0.9104], ["O", 0.5603, 0.5164, 0.5634], ["O", 0.1733, 0.6139, 0.7178], ["N", 0.5609, 0.8315, 0.6686], ["O", 0.413, 0.6284, 0.7953], ["O", 0.0973, 0.5576, 0.3317], ["Al", 0.9547, 0.3092, 0.5682], ["Al", 0.0144, 0.2746, 0.3281], ["O", 0.1679, 0.3081, 0.2906], ["Sc", 0.858, 0.6824, 0.1555], ["Al", 0.034, 0.0648, 0.5493], ["Al", 0.8301, 0.1591, 0.9414], ["Al", 0.3775, 0.9096, 0.2665], ["O", 0.9346, 0.0295, 0.8859], ["N", 0.0322, 0.8814, 0.2052], ["O", 0.3381, 0.7116, 0.5592], ["Sc", 0.4352, 0.3973, 0.5527], ["Al", 0.9648, 0.7821, 0.4871], ["O", 0.8846, 0.7093, 0.3503], ["O", 0.9456, 0.3817, 0.4262], ["Al", 0.8631, 0.403, 0.1107], ["O", 0.7568, 0.8655, 0.799], ["N", 0.3131, 0.5209, 0.1793], ["O", 0.7327, 0.0526, 0.6139], ["O", 0.5, 0.0464, 0.7611], ["O", 0.7221, 0.1327, 0.8228], ["Al", 0.2229, 0.4606, 0.3035], ["Sc", 0.6634, 0.9736, 0.1459], ["O", 0.0277, 0.6598, 0.1176], ["O", 0.7656, 0.297, 0.0205], ["O", 0.7386, 0.0617, 0.3254], ["Sc", 0.5623, 0.1766, 0.346], ["O", 0.3626, 0.0429, 0.9704], ["O", 0.8305, 0.0701, 0.0848], ["Al", 0.5072, 0.0786, 0.9164], ["Sc", 0.1274, 0.7358, 0.257], ["Sc", 0.0356, 0.969, 0.0482], ["O", 0.5488, 0.0498, 0.4893], ["O", 0.9602, 0.2479, 0.88], ["O", 0.1401, 0.1099, 0.0767], ["O", 0.362, 0.4031, 0.7206], ["N", 0.3037, 0.7743, 0.2019]]}, "structure_after_r2scan": {"lattice_angstrom": [[10.776, -0.088, -0.114], [-0.088, 11.053, -0.025], [-0.114, -0.025, 11.287]], "sites_fractional": [["O", 0.0363, 0.4152, 0.655], ["O", 0.0813, 0.9879, 0.6856], ["Sc", 0.2874, 0.0165, 0.8025], ["O", 0.9518, 0.1712, 0.6564], ["Al", 0.4165, 0.7458, 0.6973], ["Al", 0.8501, 0.1377, 0.223], ["Al", 0.6901, 0.8194, 0.9415], ["Al", 0.9289, 0.5374, 0.3912], ["O", 0.2183, 0.6445, 0.946], ["Sc", 0.2552, 0.8882, 0.5435], ["O", 0.3956, 0.4668, 0.9487], ["Al", 0.0272, 0.9738, 0.3358], ["Sc", 0.965, 0.6021, 0.6962], ["O", 0.6093, 0.9538, 0.974], ["Al", 0.4614, 0.1327, 0.5829], ["Sc", 0.2402, 0.1732, 0.3922], ["Al", 0.662, 0.456, 0.2735], ["O", 0.1222, 0.782, 0.453], ["O", 0.6169, 0.6111, 0.2954], ["Al", 0.6422, 0.979, 0.7419], ["O", 0.7621, 0.815, 0.0828], ["Al", 0.3974, 0.4196, 0.0975], ["O", 0.0009, 0.7131, 0.8415], ["Al", 0.286, 0.5137, 0.8202], ["O", 0.9923, 0.6156, 0.5255], ["O", 0.8324, 0.5516, 0.0211], ["Al", 0.7546, 0.5434, 0.8695], ["Sc", 0.9548, 0.8797, 0.7847], ["O", 0.4653, 0.6729, 0.0444], ["O", 0.1837, 0.1642, 0.8367], ["O", 0.6259, 0.3258, 0.3522], ["O", 0.2884, 0.837, 0.7484], ["O", 0.1504, 0.4265, 0.8759], ["Al", 0.3058, 0.1199, 0.103], ["O", 0.8916, 0.7826, 0.6356], ["O", 0.59, 0.1471, 0.1436], ["O", 0.6134, 0.4557, 0.8556], ["O", 0.6554, 0.6713, 0.9031], ["O", 0.8817, 0.2902, 0.2224], ["Al", 0.7588, 0.9813, 0.4673], ["Al", 0.5035, 0.3389, 0.8015], ["Al", 0.7081, 0.4784, 0.5906], ["Sc", 0.0345, 0.5595, 0.9739], ["Sc", 0.1899, 0.6063, 0.5299], ["N", 0.5485, 0.2546, 0.6632], ["O", 0.7712, 0.542, 0.462], ["O", 0.0261, 0.4007, 0.0667], ["O", 0.5659, 0.4089, 0.1357], ["Al", 0.7129, 0.2041, 0.6776], ["N", 0.6898, 0.8189, 0.4746], ["Al", 0.7209, 0.6794, 0.3995], ["Al", 0.2986, 0.6601, 0.0809], ["Sc", 0.4808, 0.7006, 0.2149], ["O", 0.3476, 0.0739, 0.2504], ["O", 0.9968, 0.1206, 0.2888], ["O", 0.8215, 0.5037, 0.2361], ["O", 0.3252, 0.0496, 0.6164], ["O", 0.5234, 0.2399, 0.9304], ["Al", 0.7195, 0.7616, 0.6547], ["Al", 0.1753, 0.7507, 0.8349], ["O", 0.4046, 0.2255, 0.4561], ["Sc", 0.1446, 0.2788, 0.9953], ["O", 0.1307, 0.8922, 0.9055], ["Al", 0.0342, 0.1211, 0.7874], ["O", 0.319, 0.2783, 0.0872], ["O", 0.7906, 0.3381, 0.6197], ["O", 0.2879, 0.472, 0.4554], ["O", 0.3926, 0.8813, 0.421], ["O", 0.0734, 0.2122, 0.4848], ["Al", 0.0141, 0.3758, 0.7995], ["O", 0.534, 0.882, 0.2294], ["N", 0.9276, 0.9543, 0.4662], ["O", 0.1615, 0.011, 0.4318], ["Al", 0.5345, 0.8804, 0.5046], ["Al", 0.6161, 0.2796, 0.0558], ["O", 0.7561, 0.6004, 0.699], ["O", 0.9067, 0.4864, 0.8317], ["Al", 0.513, 0.5839, 0.9157], ["O", 0.5553, 0.5112, 0.5667], ["O", 0.1711, 0.6158, 0.7211], ["N", 0.5587, 0.8343, 0.6657], ["O", 0.4145, 0.6297, 0.7983], ["O", 0.0924, 0.5595, 0.3341], ["Al", 0.9573, 0.31, 0.5663], ["Al", 0.0125, 0.2787, 0.3297], ["O", 0.169, 0.3136, 0.2937], ["Sc", 0.8655, 0.684, 0.157], ["Al", 0.0308, 0.0651, 0.5508], ["Al", 0.8361, 0.158, 0.9396], ["Al", 0.3765, 0.915, 0.2683], ["O", 0.9392, 0.0302, 0.886], ["N", 0.0204, 0.8798, 0.2069], ["O", 0.3355, 0.7149, 0.5632], ["Sc", 0.4271, 0.3943, 0.5592], ["Al", 0.957, 0.7829, 0.4871], ["O", 0.8794, 0.7057, 0.349], ["O", 0.9437, 0.3819, 0.4266], ["Al", 0.8685, 0.4044, 0.1089], ["O", 0.7552, 0.8651, 0.8015], ["N", 0.3207, 0.5315, 0.1888], ["O", 0.7302, 0.048, 0.6176], ["O", 0.4922, 0.0354, 0.7819], ["O", 0.7226, 0.132, 0.8235], ["Al", 0.2235, 0.4672, 0.3071], ["Sc", 0.6702, 0.9684, 0.1462], ["O", 0.039, 0.6583, 0.1174], ["O", 0.7721, 0.2973, 0.0165], ["O", 0.7377, 0.062, 0.3174], ["Sc", 0.5573, 0.1673, 0.3309], ["O", 0.3673, 0.0427, 0.9832], ["O", 0.8379, 0.0717, 0.0819], ["Al", 0.5144, 0.0775, 0.9299], ["Sc", 0.1259, 0.7387, 0.2616], ["Sc", 0.0382, 0.9677, 0.0487], ["O", 0.5548, 0.0439, 0.4774], ["O", 0.9691, 0.2471, 0.8793], ["O", 0.1427, 0.1132, 0.0799], ["O", 0.3647, 0.4013, 0.7304], ["N", 0.2988, 0.7847, 0.1959]]}, "run_times": ["r²SCAN and HSE06 on the channel's crystal in our DFT code (4 atoms): 11 s on 16 vCPUs (Intel Xeon).", "melt and quench of the insulator on the channel with PET-MAD, 10 runs (298 atoms): 1,016 to 2,719 s each on 16 vCPUs (AMD EPYC, Intel Xeon).", "r²SCAN relaxation of the stack in our DFT code, 10 runs (388 atoms): 263 to 767 s each on 16 vCPUs (AMD EPYC, Intel Xeon).", "melt, quench and vibrations of the glass with PET-MAD, on its energy's gradient, 6 runs (119 atoms): 4,510 to 4,880 s each on 4 vCPUs (Intel Xeon).", "r²SCAN relaxation of the glass in our DFT code, 6 runs (119 atoms): 80 to 255 s each on 16 vCPUs (AMD EPYC).", "levels of the glass in our DFT code, once with HSE06 and twice with dielectric-dependent PBE0, 6 runs (119 atoms): 183 to 265 s each on 16 vCPUs (AMD EPYC)."]}